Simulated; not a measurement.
{"formula": "Sc2Ta4Sn3C3", "space_group": "C2/c", "property": "Mössbauer parameters", "of": {"nucleus": "119Sn"}, "method": {"name": "r²SCAN", "program": "dft", "known_error": "In our tests its isomer shifts missed 27 measured ones by 0.12 mm/s on average, and its splittings were typically a quarter off, and too large for tin(II)."}, "notes": ["The parameters are for atoms at rest. Velocities are for the γ ray of 23.87 keV. The splitting has the sign of eQVzz, for the excited level's tabulated quadrupole moment Q of −132 mb (Stone, IAEA, INDC(NDS)-0833, 2021). A site's number counts its element's sites in the structure's order.", "The isomer shift is against CaSnO₃ or SnO₂, from the density at the nucleus by a straight line that is fitted to the measured shifts of 27 sites. How well it ranks similar crystals hasn't been tested.", "Spin–orbit coupling is left out, which can move the gradients at and beside Ta and Sn. In our tests it moved some heavy elements' by next to nothing, and Bi's in Bi₂Se₃ by over half."], "values": {"sites": {"Sn1": {"isomer_shift_mm_per_s": 2.0, "quadrupole_splitting_mm_per_s": 2.17, "Vzz_1e21_V_per_m2": -26.1, "asymmetry": 0.08, "Vzz_axis": "at 42° to its shortest bond (to Sc)"}, "Sn2": {"isomer_shift_mm_per_s": 1.97, "quadrupole_splitting_mm_per_s": 2.1, "Vzz_1e21_V_per_m2": -25.3, "asymmetry": 0.1, "Vzz_axis": "at 40° to its shortest bond (to Sc)"}}, "mean_isomer_shift_mm_per_s": 1.98}, "structure": {"cell": {"a": 9.74, "b": 5.624, "c": 14.503, "beta": 103.06}, "sites": [["Sc", "8f", 0.0483, 0.0797, 0.9082], ["Ta", "8f", 0.1101, 0.4074, 0.0805], ["Ta", "8f", 0.2277, 0.4207, 0.4195], ["Sn", "4e", 0, 0.5647, 0.25], ["Sn", "8f", 0.1763, 0.0918, 0.252], ["C", "4c", 0.25, 0.25, 0], ["C", "8f", 0.086, 0.2573, 0.5]], "relaxed_in": "r²SCAN", "starting_structure": "a calculated one from the Open Quantum Materials Database"}, "ground_state": {"method": "r²SCAN", "program": "dft", "energy_above_hull_meV_per_atom": 60, "magnetic_order": "none"}, "notes_on_the_results": {"notes": ["By Löwdin's projections, Sn1's valence shell holds 1.43 s and 2.87 p electrons, of which the p orbital along the axis of Vzz holds 1.21 electrons, and the two across it 0.83 each on average; Sn2's valence shell holds 1.41 s and 2.89 p electrons, of which the p orbital along the axis of Vzz holds 1.20 electrons, and the two across it 0.84 each on average. These counts move charge from anions to cations, so they compare only between sites with like neighbours, and to about 0.03 electron. In our tests such counts followed large changes of a gradient, but not always those of about 10%. In a few test crystals an s electron was worth about +3.6 mm/s of shift, and a p electron −0.4."]}, "run_times": {"this_property": ["r²SCAN single point with electric field gradients, 2 runs (24 atoms): 32 s (243 k-points) and 62 s (540 k-points) on 16 vCPUs (Intel Xeon).", "r²SCAN single point (24 atoms, 243 k-points): 46 s on 16 vCPUs (Intel Xeon).", "Together these used 37 vCPU-minutes."]}}